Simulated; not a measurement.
{"formula": "VIrGa", "space_group": "Cmcm", "property": "magnetic ordering temperature, exchange couplings and magnons", "method": {"name": "r²SCAN linear response, with a classical Monte Carlo", "program": "The DFT code and UppASD 6.0.2"}, "notes": ["The spins are turned slightly, with all the electrons free to relax, and the energy is mapped on E = −Σ J e·e over pairs of unit vectors, so a positive J favours parallel spins.", "The Curie–Weiss temperature is much rougher than an ordering temperature, and can have the wrong sign where couplings compete.", "A coupling's neighbours are the number of such pairs that an atom of its first site has, on average.", "The values leave out spin–orbit coupling."], "caution": "Some of these results are doubtful; see the notes after them.", "structure": {"cell": {"a": 4.201, "b": 9.448, "c": 4.174}, "sites": [["V", "4c", 0, 0.0735, 0.25], ["Ir", "4c", 0, 0.4055, 0.25], ["Ga", "4c", 0, 0.7518, 0.25]], "relaxed_in": "r²SCAN", "starting_structure": "a calculated one from the Alexandria database"}, "values": {"neel_temperature_K": 332, "mean_field_temperature_K": 564, "curie_weiss_temperature_K": -393, "model_keeps_the_order": true, "magnon_bandwidth_meV": 254, "fastest_magnon_speed_km_per_s": 100, "slowest_magnon_speed_km_per_s": 38, "mean_spins_with_what_they_induce_μB": {"V": 1.17}, "chief_couplings": [{"pair": "V–V", "distance_Å": 2.51, "neighbours": 2, "spins": "opposed", "J_meV": -52.4}, {"pair": "V–V", "distance_Å": 4.17, "neighbours": 2, "spins": "parallel", "J_meV": -3.0}, {"pair": "V–V", "distance_Å": 4.46, "neighbours": 4, "spins": "parallel", "J_meV": 1.5}, {"pair": "V–V", "distance_Å": 4.89, "neighbours": 4, "spins": "opposed", "J_meV": -5.8}, {"pair": "V–V", "distance_Å": 5.17, "neighbours": 4, "spins": "opposed", "J_meV": -1.3}, {"pair": "V–V", "distance_Å": 5.92, "neighbours": 4, "spins": "parallel", "J_meV": 3.0}, {"pair": "V–V", "distance_Å": 8.35, "neighbours": 2, "spins": "parallel", "J_meV": 6.0}]}, "ground_state": {"method": "r²SCAN", "program": "dft", "energy_above_hull_meV_per_atom": 35, "magnetic_order": "antiferromagnetic"}, "notes_on_the_results": {"notes": ["The state that began with all its spins parallel has lost its moments, and lies 33 meV per spin above this order in r²SCAN, which is far less than parallel spins do in the model. So its spins don't follow the model, and none of these values can be relied on.", "In this calculation it is a metal.", "All of one atom's couplings add up to: V +146 meV. In such a sum each counts as positive where it favours this order. The model fades them out between 12 and 24 Å, and each sum is of the faded ones, though the chief couplings are given whole. In the model, parallel spins lie 124 meV per spin above this order, with the structure held.", "In the model this order is stable against every small turn, so no spiral, canting or other order lies lower.", "Moments this small change their size as they turn, which the model leaves out, so the temperatures may be wrong by a factor of two or more.", "The magnons are from linear spin-wave theory without anisotropy. The higher magnons would be broadened by the electrons' spin flips. The model holds these small moments at a fixed size, so its magnons may be far off.", "The response is on a k-mesh of 576 points, with a smearing of 0.1 eV.", "A metal's distant couplings converge slowly. In our test on 142 metals of up to 16 atoms, by the force theorem, a k-mesh 1.5 times as fine, with the couplings faded out by 36 Å, changed the mean-field temperature by a median 1%. It changed those stiffnesses and magnon speeds that we would give as values by a median 3%, and one in ten by over 14%, and it reversed the order's stability against small turns in 9 of the metals.", "The remaining notes are on the crystal's structure and ground state.", "Only some starts reach its moments, and DFT often gives such a metal moments that the real one lacks, so this one's may not be real."]}, "run_times": {"this_property": ["r²SCAN single point (12 atoms, 100 k-points, spin-polarised, light settings): 8 s on 4 vCPUs (Intel Xeon).", "r²SCAN single point with exchange couplings (12 atoms, 576 k-points, spin-polarised): 9.6 min on 16 vCPUs (Intel Xeon).", "UppASD, classical Heisenberg Monte Carlo temperature scan with the model's ground state and spin waves (4 spins and 2,804 couplings per cell, supercells of some thousands of spins): 6.5 min on 4 vCPUs (AMD EPYC).", "Together these used 3.0 vCPU-hours."]}}